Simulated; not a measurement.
{"formula": "Hf2S3", "space_group": "C2/m", "property": "relaxed structure and formation energy", "method": {"name": "r²SCAN", "program": "dft", "known_error": "On compounds other than oxides and halides in our tests, it missed measured formation enthalpies by 0.06 eV per atom and volumes by 1.6% on average. Its competing phases and elements may have used any of our builds. Put on one zero, their energies agreed within 0.13 meV per atom in nine of ten, but about one magnetic run in fifty ended in another state."}, "notes": ["A learned potential took the relaxation's first steps, and DFT finished it. No distortion of lower symmetry was looked for, except any that an order of spins or orbitals brings, so the crystal may be unstable against one.", "The values with spin–orbit coupling rest on a further run, with no atom moved. All the others leave it out.", "The hull is built from a list of measured and predicted phases of these elements, in the same method. Most of those were relaxed by a learned potential and then loosely by DFT, which in a few left the potential's cell as it was.", "In our tests the cohesive energies of 22 transition metals missed by 0.4 eV per atom on average, and a compound carries its elements' errors in proportion.", "The states at the Fermi level are averaged over about 0.1 eV.", "A label such as Hf1 counts that element's sites, in the structure's order.", "The formation energy is relative to hcp Hf and orthorhombic S₈."], "values": {"formation_energy_eV_per_atom": -1.76, "energy_above_hull_meV_per_atom": 5, "cohesive_energy_eV_per_atom": 6.08, "band_gap_eV": 0.0, "states_at_fermi_level_per_eV_per_atom": 0.4, "unenhanced_sommerfeld_coefficient_mJ_per_K2_per_mol_of_atoms": 0.94, "density_g_per_cm3": 7.61, "volume_Å3_per_atom": 19.77, "magnetic_order": "none", "formation_energy_with_spin_orbit_eV_per_atom": -1.755, "band_gap_with_spin_orbit_eV": 0.0, "states_at_fermi_level_with_spin_orbit_per_eV_per_atom": 0.41, "dimensions_of_bonding": 3, "is_polar": false, "nearest_neighbours_Å": {"Hf–S": 2.5}, "neighbours": {"Hf1": "6 S (2 at 2.53 and 4 at 2.59 Å) [HfS₆ octahedron]", "Hf2": "6 S (4 at 2.53 and 2 at 2.56 Å) [HfS₆ octahedron]", "Hf3": "6 S (2 at 2.50, 2 at 2.59 and 2 at 2.60 Å) [HfS₆ octahedron, angles 87 to 95°]", "S1": "4 Hf (1 at 2.53, 1 at 2.56 and 2 at 2.60 Å)", "S2": "4 Hf (1 at 2.50, 1 at 2.53 and 2 at 2.59 Å)"}, "shortest_distances_of_other_pairs_Å": {"Hf–Hf": 3.49}, "lowest_mixture_of_other_formulas": [{"formula": "Hf5S8", "space_group": "R-3m", "share_of_atoms": 0.867, "formation_energy_eV_per_atom": -1.776, "structure_is_by_analogy": true}, {"formula": "HfS", "space_group": "P-6m2", "share_of_atoms": 0.133, "formation_energy_eV_per_atom": -1.689, "structure_is_from": "the Materials Project"}], "energy_above_that_mixture_meV_per_atom": 5}, "structure": {"cell": {"a": 6.209, "b": 10.741, "c": 6.278, "beta": 109.17}, "sites": [["Hf", "2a", 0, 0, 0], ["Hf", "2d", 0, 0.5, 0.5], ["Hf", "4g", 0, 0.3248, 0], ["S", "4i", 0.2507, 0, 0.7535], ["S", "8j", 0.2488, 0.3319, 0.7396]], "relaxed_in": "r²SCAN", "before_relaxation": {"source": "a calculated one, made by putting other elements into a structure from the Materials Project or the Crystallography Open Database and relaxing it with the learned potential PET-OMat", "space_group": "C2/m", "cell": {"a": 6.196, "b": 10.739, "c": 6.323, "beta": 109.15}, "sites": [["Hf", "2a", 0, 0, 0], ["Hf", "2d", 0, 0.5, 0.5], ["Hf", "4g", 0, 0.3247, 0], ["S", "4i", 0.2499, 0, 0.7528], ["S", "8j", 0.2486, 0.3314, 0.7388]]}}, "notes_on_the_results": {"notes": ["Through their 6 S, Hf1 and Hf3 each share edges with 8 Hf, and corners with 2 Hf (Hf–S–Hf 176 to 179°). Through its 6 S, Hf2 shares edges with 6 Hf, and corners with 6 Hf (Hf–S–Hf 176 to 179°).", "Another structure of this formula, one built by analogy with a form of Hf₂Se₃, in space group Cc, lies 2 meV per atom below the crystal, which counts as a tie, and has nearly the same volume.", "The relaxed crystal is itself among the listed phases, one built by analogy with a form of Ti₂S₃.", "No lower state came from starting with parallel or opposed spins."]}, "run_times": {"relaxation_and_ground_state": ["r²SCAN single point, 2 runs (10 atoms): 12 s (192 k-points, light settings) and 17 s (60 k-points, spin-polarised) on 4 vCPUs (AMD EPYC).", "r²SCAN single point, 10 runs: from 9 s to 22 s (both of those: 10 atoms, 192 k-points, spin-polarised, light settings) on 16 vCPUs (AMD EPYC), summing to 2.2 min.", "r²SCAN relaxation, 2 runs (10 atoms): 17 s (6×6×6 k-mesh, 6 steps) and 25 s (8×8×8 k-mesh, 4 steps) on 16 vCPUs (AMD EPYC).", "r²SCAN single point with band energies (10 atoms, 240 k-points, bands at 306 k-points): 28 s on 16 vCPUs (AMD EPYC).", "r²SCAN single point with density of states (10 atoms, 96 k-points, 768-point k-mesh for the density of states): 13 s on 16 vCPUs (AMD EPYC).", "r²SCAN+SOC single point with density of states (10 atoms, 96 k-points, 768-point k-mesh for the density of states): 53 s on 16 vCPUs (AMD EPYC).", "Together these used 73 vCPU-minutes."]}}